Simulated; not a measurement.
{"formula": "Na2[B(OH)4]Cl", "space_group": "P4/nmm", "property": "Seebeck coefficient against doping and temperature", "of": {"carriers": "electrons"}, "method": {"name": "Boltzmann equation at a constant relaxation time, on r²SCAN's bands with spin–orbit coupling", "program": "The DFT code and BoltzTraP2 26.3.1", "known_error": "In our only tests with gaps over 1 eV in r²SCAN, on three oxides and TiCoSb, whose gaps reach 2.2 eV, it fell short of all 14 measured coefficients, typically by a third."}, "notes": ["BoltzTraP2 interpolated the bands from 72 k-points that symmetry leaves distinct, and misses further points near the edges by about 1 meV.", "Each mass is that of one parabolic band with as many electrons and the same conductivity or Seebeck coefficient.", "The values without an axis are for grains of all orientations side by side.", "While one sign of carrier conducts, the coefficient depends on how the relaxation time changes with energy, and not on its length. The second set of values has scattering in proportion to the density of states, which in doped crystals missed measurements by more, nearly always falling short, and sometimes had the wrong sign.", "The highest power factor is sought among the dopings of 10¹⁷ to 10²¹ per cm³ that give the coefficient the carriers' own sign, and leave the Fermi level within 0.5 eV of the gap.", "Doping only moves the Fermi level in the static crystal's bands, which is crude at 10²¹ per cm³. Phonon drag and polarons are left out, and whether the crystal can be so doped or so heated isn't calculated.", "The remaining notes are on the crystal's structure and ground state.", "The gap in r²SCAN is typically 20 to 30% too narrow, by our tests."], "caution": "Some of these results are doubtful; see the notes after them.", "values": {"net_doping_per_cm3": [1e+18, 1e+19, 1e+20, 1e+21], "seebeck_coefficient_microvolt_per_K": {"300 K": [-403, -212, -68, null], "600 K": [-493, -298, -124, null], "900 K": [-547, -350, -166, null]}, "seebeck_coefficient_with_scattering_by_density_of_states_microvolt_per_K": {"300 K": [-354, -170, -44, null], "600 K": [-445, -251, -87, null], "900 K": [-497, -301, -122, null]}, "seebeck_coefficient_by_axis_microvolt_per_K": {"a": {"300 K": [-403, -212, -68, null], "600 K": [-493, -298, -124, null], "900 K": [-546, -350, -165, null]}, "c": {"300 K": [-403, -213, -68, null], "600 K": [-494, -298, -124, null], "900 K": [-547, -350, -167, null]}}, "conductivity_over_relaxation_time_1e18_per_ohm_m_s": {"300 K": [0.056, 0.56, 5.4, null], "600 K": [0.055, 0.54, 5.3, null], "900 K": [0.053, 0.53, 5.2, null]}, "conductivity_over_relaxation_time_by_axis_1e18_per_ohm_m_s": {"a": {"300 K": [0.056, 0.55, 5.3, null], "600 K": [0.054, 0.54, 5.2, null], "900 K": [0.053, 0.52, 5.1, null]}, "c": {"300 K": [0.057, 0.56, 5.4, null], "600 K": [0.055, 0.55, 5.4, null], "900 K": [0.054, 0.54, 5.3, null]}}, "fermi_level_above_the_conduction_band_bottom_eV": {"300 K": [-0.06, 0.01, 0.15, null], "600 K": [-0.17, -0.04, 0.14, null], "900 K": [-0.3, -0.12, 0.11, null]}, "conductivity_mass_in_electron_masses": {"300 K": [0.5, 0.51, 0.53, null], "600 K": [0.52, 0.52, 0.53, null], "900 K": [0.53, 0.53, 0.55, null]}, "seebeck_mass_in_electron_masses": {"300 K": [0.5, 0.5, 0.5, null], "600 K": [0.5, 0.5, 0.5, null], "900 K": [0.5, 0.5, 0.51, null]}, "highest_power_factor_over_relaxation_time_1e10_W_per_m_K2_s": {"300 K": 2.9, "600 K": 8.1, "900 K": 15}, "doping_at_that_power_factor_per_cm3": {"300 K": 3e+19, "600 K": 8e+19, "900 K": 2e+20}, "seebeck_coefficient_at_that_power_factor_microvolt_per_K": {"300 K": -130, "600 K": -136, "900 K": -134}, "gap_of_these_bands_eV": 5.53}, "structure": {"origin_choice": 2, "cell": {"a": 7.222, "c": 4.799}, "sites": [["Na", "4d", 0, 0, 0], ["H", "8i", 0.25, 0.0195, 0.4348], ["B", "2b", 0.75, 0.25, 0.5], ["O", "8i", 0.25, 0.5871, 0.3125], ["Cl", "2c", 0.25, 0.25, 0.7627]], "relaxed_in": "r²SCAN", "starting_structure": "a measured one from the Crystallography Open Database"}, "ground_state": {"method": "r²SCAN", "program": "dft", "energy_above_hull_meV_per_atom": 0, "magnetic_order": "none"}, "notes_on_the_results": {"notes": ["The bands have a gap of 5.53 eV, against a gap of 5.53 eV without spin–orbit coupling.", "Within 0.3 eV of their bottom, the conduction bands have minima at Γ (one valley).", "A null Seebeck coefficient at one doping is where the Fermi level would lie over 0.5 eV beyond the gap, which wasn't calculated."]}, "run_times": {"this_property": ["r²SCAN+SOC single point with band energies, 3 runs (24 atoms, 48 k-points): from 11 s (bands at 17 k-points) to 13 s (bands at 53 k-points) on 16 vCPUs (AMD EPYC), summing to 36 s.", "BoltzTraP2, band interpolation and Boltzmann transport (24 atoms, 10 bands, 72 irreducible k-points): 5 s on 4 vCPUs (AMD EPYC).", "BoltzTraP2, band interpolation and search for valleys (24 atoms, 10 bands, 72 irreducible k-points): 2 s on 4 vCPUs (AMD EPYC).", "Together these used 10 vCPU-minutes."]}}